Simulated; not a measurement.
{"formula": "W3MoTe2Se6", "space_group": "P-6m2", "property": "Bader charges", "method": {"name": "r²SCAN+rVV10, with Bader's analysis of the density", "program": "our DFT code", "known_error": "In our tests on over 100 crystals, our DFT code's and VASP's mean charges of an element differed by 0.01 e in the median, and by about 0.3 e at most, in perchlorates, where our DFT code's match a calculation with all the electrons."}, "notes": ["A Bader charge is not an oxidation state: in a salt it's usually smaller, and in an alloy it also counts how the atoms share the space.", "Our own script averages the atoms' charges, and gives any maximum of the density on a bond between two like atoms of a non-metal or metalloid to those atoms.", "The values leave out spin–orbit coupling.", "The remaining notes are on the crystal's structure and ground state.", "Without spin–orbit coupling, a narrow gap in r²SCAN+rVV10 of a compound of Sb, Te, Hg or Tl can be too wide as well as too narrow."], "caution": "The crystal's structure or ground state is in some doubt; see the notes after the results.", "structure": {"cell": {"a": 3.354, "c": 26.874}, "sites": [["W", "1a", 0, 0, 0], ["W", "2h", "1/3", "2/3", 0.2429], ["Mo", "1b", 0, 0, 0.5], ["Te", "2h", "1/3", "2/3", 0.4305], ["Se", "2g", 0, 0, 0.1816], ["Se", "2g", 0, 0, 0.3042], ["Se", "2h", "1/3", "2/3", 0.0613]], "relaxed_in": "r²SCAN+rVV10", "starting_structure": "a calculated one from the Alexandria database"}, "values": {"mean_charges_e": {"W": 1.19, "Mo": 0.61, "Te": -0.29, "Se": -0.6}, "mean_basin_volumes_Å3": {"W": 14.5, "Mo": 15.3, "Te": 28.0, "Se": 24.5}}, "ground_state": {"method": "r²SCAN+rVV10", "program": "our DFT code", "energy_above_hull_meV_per_atom": 26, "magnetic_order": "none"}, "notes_on_the_results": {"notes": ["The remaining notes are on the crystal's structure and ground state.", "Learned potentials relaxed some other structures of this formula and put them higher, and DFT didn't calculate them, so one may still be lower."]}, "run_times": {"this_property": ["Our DFT code, r²SCAN+rVV10 single point with Bader charges (12 atoms, 242 k-points): 46 s on 4 vCPUs (AMD EPYC)."]}}